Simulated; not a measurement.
{"formula": "Sc5Te2", "space_group": "Cmcm", "property": "orbital make-up of the electronic states", "method": {"name": "r²SCAN, with Löwdin's projections of the states", "program": "our DFT code", "known_error": "In our tests on 61 crystals, our DFT code and VASP agreed within 0.05 eV on a centre and 1 point on a share nine times in ten, but another choice of orbitals often changes a share by 10 to 60% of itself, and typically moves a centre by 0.1 eV, or by 0.3 for an early metal's d and 0.7 for a metal's p."}, "notes": ["Our DFT code projects the states on free atoms' orbitals, made orthogonal by Löwdin's method, and our own script averages over energy, so counts and shares are approximate.", "A shell's centre is the mean energy of the middle 80% of its filled states, over all its element's atoms, and its marks are the means around their 10% and 90% points. Its count includes its share of the bonds, so a formally empty shell has one too.", "Energies are from the Fermi level, and states are counted down to −17 eV. A shell may have gaps between its marks, so its centre is a mean and needn't be a level. Weight in a distant band can pull a mark far out, and the centre too.", "Densities of states are of both spins, and are converged to about 5%, except beside narrow peaks and in dips. Those at the Fermi level are averaged over about 0.1 eV, so beside a steep edge they take in its tail.", "The rest of the states lies in shells that aren't named, such as most elements' outer s, or in no orbital, as between the atoms. Most metals' empty p shells aren't projected on, so their neighbours' counts and shares take in part of that weight.", "The d shell of Sc is wide enough to take in part of the neighbours' states, so its weight in the filled states and at the Fermi level can be too high.", "These states are calculated without spin–orbit coupling, which would split Te 5p.", "The remaining notes are on the crystal's structure and ground state.", "r²SCAN can give a metal moments that are too large, or that the real one lacks, and can choose the wrong order."], "caution": "The crystal's structure or ground state is in some doubt; see the notes after the results.", "structure": {"cell": {"a": 4.194, "b": 36.969, "c": 4.165}, "sites": [["Sc", "4c", 0, 0.0326, 0.25], ["Sc", "4c", 0, 0.2499, 0.25], ["Sc", "4c", 0, 0.4654, 0.25], ["Sc", "4c", 0, 0.612, 0.25], ["Sc", "4c", 0, 0.8267, 0.25], ["Te", "4c", 0, 0.6907, 0.25], ["Te", "4c", 0, 0.9059, 0.25]], "relaxed_in": "r²SCAN", "starting_structure": "a calculated one from the Alexandria database"}, "values": {"filled_shells": {"Sc 3d": {"electrons_per_atom": 2.1, "centre_eV": -1.43, "lower_mark_eV": -5.2, "upper_mark_eV": -0.2}, "Te 5s": {"electrons_per_atom": 1.7, "centre_eV": -13.06, "lower_mark_eV": -13.4, "upper_mark_eV": -12.2}, "Te 5p": {"electrons_per_atom": 4.5, "centre_eV": -4.87, "lower_mark_eV": -6.0, "upper_mark_eV": -3.7}}, "states_at_the_fermi_level_per_eV_per_atom": 0.77, "mean_states_per_eV_per_atom_in_ranges_from_the_fermi_level": {"−1.5 to 0 eV": 0.87, "−0.3 to 0 eV": 0.81, "0 to 0.3 eV": 0.88, "0 to 1.5 eV": 1.08}, "shares_at_the_fermi_level_percent": {"Sc 3d": 89, "Te 5p": 2, "the rest": 9}, "states_at_the_fermi_level_per_eV_per_atom_of_its_element": {"Sc 3d": 0.96, "Te 5s": 0.006, "Te 5p": 0.041}}, "ground_state": {"method": "r²SCAN", "program": "our DFT code", "energy_above_hull_meV_per_atom": 47, "magnetic_order": "ferromagnetic", "kind_of_order_is_decided_in_this_method": false}, "notes_on_the_results": {"notes": ["Within 1.5 eV of the Fermi level the density of states, per eV and atom and averaged over about 0.1 eV, is highest (1.52) at the upper end of that range. Within 1.5 eV of the Fermi level it is lowest (0.61) at the lower end of that range.", "The remaining notes are on the crystal's structure and ground state.", "The magnetic order is undecided, since the lowest states are too close to rank with confidence."]}, "run_times": {"this_property": ["Our DFT code, r²SCAN single point with density of states (14 atoms, 9×9×9 k-mesh, 16×16×16 k-mesh for the density of states, spin-polarised): 4.8 min on 16 vCPUs (AMD EPYC)."]}}